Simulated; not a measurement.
{"formula": "YbCuSb", "space_group": "P6_3/mmc", "property": "band gap", "method": {"name": "HSE06, without phonons or spin–orbit coupling, but for the values that name the coupling", "program": "dft", "known_error": "In our tests HSE06 closed several narrow gaps, of up to 0.3 eV, and an optical one of 0.75 eV. A zero can also be false where the real crystal has a lower symmetry."}, "notes": ["The remaining notes are on the crystal's structure and ground state.", "r²SCAN binds trivalent Yb too weakly, by about 0.6 eV for each Yb atom beyond its usual error, and divalent YbCl₂ by 0.4, in our tests against measurement."], "caution": "The crystal's structure or ground state is in some doubt; see the notes after the results.", "structure": {"cell": {"a": 4.425, "c": 7.892}, "sites": [["Yb", "2a", 0, 0, 0], ["Cu", "2c", "1/3", "2/3", 0.25], ["Sb", "2d", "1/3", "2/3", 0.75]], "relaxed_in": "r²SCAN", "starting_structure": "a calculated one from the Materials Project"}, "values": {"band_gap_eV": 0.0, "band_gap_with_spin_orbit_eV": 0.0}, "ground_state": {"method": "r²SCAN", "program": "dft", "energy_above_hull_meV_per_atom": 0, "band_gap_eV": 0.0, "band_gap_with_spin_orbit_eV": 0.0, "magnetic_order": "none"}, "notes_on_the_results": {"notes": ["The valence and conduction bands overlap, by at least 0.27 eV.", "When HSE06 is made self-consistent with spin–orbit coupling, any gap is still under 0.05 eV.", "The remaining notes are on the crystal's structure and ground state.", "r²SCAN puts ytterbium's filled 4f states too high, which often closes a gap. In that functional the crystal's electrons nearly fill whole bands, so the real one may well be a semiconductor.", "Spin–orbit coupling takes the ground state's density of states at the Fermi level from 0.25 to 1.57 per eV per atom. So large a change may come from a sharp peak, and is then unreliable."]}, "run_times": {"this_property": ["HSE06 single point with band energies (6 atoms, 144 k-points, bands at 1 k-point): 48 s on 16 vCPUs (AMD EPYC).", "HSE06+SOC single point with band energies (6 atoms, 144 k-points, bands at 1 k-point): 3.8 min on 32 vCPUs (AMD EPYC).", "Together these used 2.2 vCPU-hours."]}}